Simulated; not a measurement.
{"formula": "CsNaIn2I4", "space_group": "P2/m", "property": "electric field gradients and quadrupole couplings", "method": {"name": "r²SCAN+rVV10", "program": "dft", "known_error": "In our tests on 74 crystals, 83 quadrupole couplings of various elements lay typically 10% from the measured ones, and within 25% four times in five, though small ones can be far off."}, "notes": ["The gradients are for atoms at rest. Vzz is the tensor's principal value of largest size. A coupling is the size of eQVzz/h, for the isotope's tabulated quadrupole moment Q (Stone, IAEA, INDC(NDS)-0833, 2021). A site's number counts its element's sites in the structure's order.", "Spin–orbit coupling is left out, which can move the gradients at and beside In and I. In our tests it moved some heavy elements' by next to nothing, and Bi's in Bi₂Se₃ by over half.", "The remaining notes are on the crystal's structure and ground state.", "The gap of a halide in r²SCAN+rVV10 is typically 25 to 35% too narrow, by our tests."], "caution": "Some of these results are doubtful; see the notes after them.", "values": {"sites": {"Cs": {"Vzz_1e21_V_per_m2": -3.27, "asymmetry": 0.39, "isotope": "133Cs", "quadrupole_coupling_size_MHz": 0.271, "highest_NQR_line_MHz": 0.057}, "Na": {"Vzz_1e21_V_per_m2": -0.145, "asymmetry": 0.65, "isotope": "23Na", "quadrupole_coupling_size_MHz": 0.364, "highest_NQR_line_MHz": 0.195}, "In1": {"Vzz_1e21_V_per_m2": -0.94, "asymmetry": 0.9, "isotope": "115In", "quadrupole_coupling_size_MHz": 17.5, "highest_NQR_line_MHz": 2.71}, "In2": {"Vzz_1e21_V_per_m2": 0.8, "asymmetry": 0.33, "isotope": "115In", "quadrupole_coupling_size_MHz": 14.8, "highest_NQR_line_MHz": 2.45}, "I1": {"Vzz_1e21_V_per_m2": -6.98, "asymmetry": 0.32, "Vzz_axis": "along its bonds to Cs and In", "isotope": "127I", "quadrupole_coupling_size_MHz": 116, "highest_NQR_line_MHz": 34.2}, "I2": {"Vzz_1e21_V_per_m2": 6.99, "asymmetry": 0.01, "Vzz_axis": "along its bonds to In and Na", "isotope": "127I", "quadrupole_coupling_size_MHz": 116, "highest_NQR_line_MHz": 34.9}}}, "structure": {"cell": {"a": 8.567, "b": 4.92, "c": 8.715, "beta": 108.9}, "sites": [["Cs", "1a", 0, 0, 0], ["Na", "1f", 0, 0.5, 0.5], ["In", "1e", 0.5, 0.5, 0], ["In", "1g", 0.5, 0, 0.5], ["I", "2m", 0.2453, 0, 0.7274], ["I", "2n", 0.2579, 0.5, 0.2794]], "relaxed_in": "r²SCAN+rVV10", "starting_structure": "a calculated one from the Alexandria database"}, "ground_state": {"method": "r²SCAN+rVV10", "program": "dft", "energy_above_hull_meV_per_atom": 96, "magnetic_order": "none"}, "notes_on_the_results": {"notes": ["By Löwdin's projections, I1's p orbital along the axis of Vzz holds 1.77 electrons, and the two across it 1.81 each on average; I2's p orbital along the axis of Vzz holds 1.80 electrons, and the two across it 1.76 each on average. These counts move charge from anions to cations, so they compare only between sites with like neighbours, and to about 0.03 electron. In our tests an imbalance of under 0.2 electron followed the gradient poorly.", "Where the asymmetry is near 1, Vzz's sign and axis say little."]}, "run_times": {"this_property": ["r²SCAN+rVV10 single point with electric field gradients (8 atoms, 120 k-points): 38 s on 4 vCPUs (Intel Xeon).", "r²SCAN+rVV10 single point (8 atoms, 120 k-points): 57 s on 4 vCPUs (Intel Xeon).", "Together these used 6.3 vCPU-minutes."]}}